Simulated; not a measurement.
{"fragment": "CH2CO", "formula": "C2H2O", "face": "RuAl(110)", "about": "Part of a network of reactions for the thermal atomic layer deposition of RuAl on itself. The slab was cut from the crystal at rev-vdW-DF2's lattice (a = 2.993 Å), and is 6.3 Å thick, with its lowest 50% of atoms held and Al and Ru outermost. In rev-vdW-DF2 its surface energy is 42% above that of the lowest face that was tried, (100), at chemical potentials midway between those of the film's equilibria with its two neighbouring solids. In rev-vdW-DF2's tests of this slab with Cl, CO and an adatom, a finer k-mesh than the energies' moved an energy of adsorption by up to 0.007 eV (0.4%), a wider cell (where the site was the same) by 0.01 eV (0.6%), and more held layers by 0.05 eV (2.7%), where the percentages are of those energies' mean size. The clean slab has no moment in rev-vdW-DF2, but r²SCAN+rVV10 has a magnetic state that is 1 meV an atom lower, which isn't used.", "method": "Plane-wave PAW DFT. rev-vdW-DF2 made the structures and vibrations, from starts that learned potentials proposed, and r²SCAN+rVV10, optB88-vdW and RPBE are single points on those structures. optB88-vdW is close kin to rev-vdW-DF2, so their agreement shows little, and RPBE has no dispersion, so it binds large fragments too weakly. A star marks what is adsorbed. Each fragment is alone in its cell on a clean face, where a film that grows is crowded and rough. Energies are electronic, with no zero-point energy unless they say so. The slab is Al32Ru32, with its lowest 32 atoms held, in a cell of 1.01 nm² by 22.5 Å, with a dipole correction. Its k-mesh is 2×2 shifted for structures and 3×3 for energies, which are extrapolated from a Gaussian smearing of 0.2 eV. Each energy had a search for lower electronic states. rev-vdW-DF2's also tested for a magnet, and the other methods have spin only where it found one. Free molecules and solids were relaxed in rev-vdW-DF2 too, in cells and meshes of their own, and each method has one cutoff for them and the slab. Atoms count as bonded within 1.22 times the sum of their covalent radii plus 0.1 Å, and hollows of different stacking aren't told apart. Wavenumbers are with the slab held still, so by the reduced mass the stretch of a bond to one of its atoms is too low, by up to about half where that atom is much the lighter.", "search": "The learned potential PET-MAD relaxed 112 starts, which were made by docking it at random sites. It then tried 64 changes to the lowest. Another learned potential relaxed 144 more starts. DFT relaxed 4 of the proposed structures.", "known_errors": ["Against 9 binding energies of H, O and small molecules on Ru, Rh and Ir, derived from measurements, the mean absolute error was 0.33 eV (29% of the mean size) in rev-vdW-DF2, 0.49 (43%) in r²SCAN+rVV10, 0.33 (29%) in optB88-vdW and 0.29 (25%) in RPBE. In rev-vdW-DF2, all of them were too strong. RPBE's error is mostly that of NH₃ and two alkanes, which it binds too weakly or not at all. In rev-vdW-DF2, 7 differences between them of over 0.2 eV (0.61 on average) were 25% off, and 100% had the right sign. So rev-vdW-DF2 missed our pass mark (0.2 eV and 25%, with differences under 50% off and 85% right in sign). Trends between faces are barely tested. No measured case had a halogen, a precursor or a large ligand, or was on Mo or a compound.", "A random 75 early fragments were searched again, about three times as hard and from another seed. In rev-vdW-DF2 that found a state over 0.1 eV lower (3% of a mean formation energy) in 6 of them, by at most 0.8 eV. The larger ones among them had had about 50 to 65 starts on PET-MAD, where later ones have 112."], "first_starts_that_became_something_else_on_PET-MAD": {"CH2* + CO*": 1}, "adsorption_energy_eV": {"reaction": "CH2CO(g) → CH2CO*", "rev-vdW-DF2": -2.13, "r²SCAN+rVV10": -2.36, "optB88-vdW": -2.06, "RPBE": -1.17, "range": "1.19 eV, 62% of their mean size (0.30 eV without RPBE)", "signs": "agree"}, "formation_energy_eV": {"reaction": "2 CH4(g) + H2O(g) → CH2CO* + 4 H2(g)", "rev-vdW-DF2": 1.73, "r²SCAN+rVV10": 1.93, "optB88-vdW": 1.72, "RPBE": 2.78, "range": "1.06 eV, 52% of their mean size (0.21 eV without RPBE)", "signs": "agree"}, "desorption": {"about": "Whole, by detailed balance with an ideal gas, assuming that every collision sticks with no barrier, on 15 sites a nm². It may react sooner. The adsorbate's atoms vibrate harmonically on a rigid slab, with imaginary modes and those under 50 cm⁻¹ raised to that, which understates the entropy of what is loosely bound.", "°C": [200, 300, 400], "rev-vdW-DF2_zero_point_change_on_adsorbing_eV": 0.07, "free_energy_of_adsorption_at_10_Pa_eV": {"rev-vdW-DF2": [-0.78, -0.5, -0.23], "r²SCAN+rVV10": [-1.01, -0.74, -0.46], "optB88-vdW": [-0.71, -0.44, -0.17], "RPBE": [0.18, 0.45, 0.72]}, "log10_rate_constant_per_s": {"rev-vdW-DF2": [-4.2, -0.4, 2.3], "r²SCAN+rVV10": [-6.6, -2.4, 0.5], "optB88-vdW": [-3.5, 0.2, 2.8], "RPBE": [6.0, 8.0, 9.4], "range": [12.6, 10.4, 8.9], "range_without_RPBE": [3.1, 2.6, 2.3]}}, "in_rev-vdW-DF2": {"bonded": "C to 1 Ru; C to 1 Al and 2 Ru; O to 1 Al and 1 Ru", "bonds_to_the_slab_Å": {"C1–Ru(s)": [2.28], "C4–Ru(s)": [2.02, 2.11], "C4–Al(s)": [2.5], "O5–Al(s)": [1.88], "O5–Ru(s)": [2.38]}, "own_bonds_Å": {"C1–H2": 1.09, "C1–H3": 1.09, "C1–C4": 1.41, "C4–O5": 1.36}, "bader_charge_e": -1.01, "bader_charges_e": {"C1": -0.12, "H2": 0.04, "H3": 0.05, "C4": 0.22, "O5": -1.21}, "work_function_eV": {"clean": 4.91, "with_it": 4.87}, "d_band_centre_of_the_bonded_atoms_when_clean_eV": -0.83, "largest_move_of_a_slab_atom_Å": 0.18, "wavenumbers_cm-1": "136 179 222 303 374 401 569 661 845 875 1032 1313 1428 3028 3117", "poses_and_their_eV_above_it_on_the_structures_mesh": [["C to 1 Ru; C to 1 Al and 2 Ru; O to 1 Al and 1 Ru", 0.0], ["C to 1 Ru; C to 2 Ru; O to 1 Al", 0.14], ["C to 1 Ru (×2); O to 1 Ru", 0.36]], "structure_Å": "C1 0.00 0.00 2.26; H2 -0.85 0.63 2.52; H3 0.83 0.02 2.98; C4 -0.15 -1.16 1.49; O5 0.54 -2.33 1.66; Ru(s) 0.49 0.24 0.05; Al(s) 1.52 -2.34 0.05; Ru(s) -1.24 -2.14 0.09"}, "doubts": ["Some of these results are doubtful; see the notes after them."], "notes_on_the_results": {"doubts": ["In DFT 1 of its 4 starts didn't stay whole, and the lowest of those became CH2* + CO*, so this minimum may be a high and short-lived one, whose energy is no guide to how strongly the face binds it."]}, "run_times": ["a search for a fragment's poses with the learned potential PET-MAD (69 atoms): 270 s on 16 vCPUs (AMD EPYC).", "relaxations with a learned potential, and not DFT (69 atoms): 18 s on one shared H100.", "rev-vdW-DF2 relaxation of a slab, 5 runs (64 to 69 atoms): 22 to 203 s each on 16 vCPUs (AMD EPYC, Intel Xeon).", "rev-vdW-DF2 single point on a slab, with a search for lower electronic states, 3 runs (64 to 69 atoms): 40 to 566 s each on 16 vCPUs (AMD EPYC, Intel Xeon).", "r²SCAN+rVV10 single point on a slab, with a search for lower electronic states, 2 runs (64 to 69 atoms): 60 to 77 s each on 16 vCPUs (AMD EPYC).", "optB88-vdW single point on a slab, with a search for lower electronic states, 2 runs (64 to 69 atoms): 34 to 61 s each on 16 vCPUs (AMD EPYC, Intel Xeon).", "RPBE single point on a slab, with a search for lower electronic states, 2 runs (64 to 69 atoms): 20 to 22 s each on 16 vCPUs (AMD EPYC, Intel Xeon).", "rev-vdW-DF2 force constants of an adsorbate by finite differences in the DFT code (69 atoms): 302 s on 16 vCPUs (AMD EPYC)."]}